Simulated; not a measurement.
{"formula": "Ba2Pb(AsO4)2", "space_group": "R-3m", "property": "electric field gradients and quadrupole couplings", "method": {"name": "r²SCAN", "program": "dft", "known_error": "In our tests on 74 crystals, 83 quadrupole couplings of various elements lay typically 10% from the measured ones, and within 25% four times in five, though small ones can be far off."}, "notes": ["The gradients are for atoms at rest. Vzz is the tensor's principal value of largest size. A coupling is the size of eQVzz/h, for the isotope's tabulated quadrupole moment Q (Stone, IAEA, INDC(NDS)-0833, 2021). A site's number counts its element's sites in the structure's order.", "Spin–orbit coupling is left out, which can move the gradients at and beside Pb. In our tests it moved some heavy elements' by next to nothing, and Bi's in Bi₂Se₃ by over half.", "We haven't compared a gradient at Pb with measurement, so the known error doesn't cover it.", "The remaining notes are on the crystal's structure and ground state.", "The gap in r²SCAN is typically 20 to 30% too narrow, by our tests.", "With spin–orbit coupling a gap in r²SCAN is usually too narrow, so it needn't be nearer the real one than the gap without."], "values": {"sites": {"Ba": {"Vzz_1e21_V_per_m2": -10.8, "asymmetry": 0.0, "isotope": "137Ba", "quadrupole_coupling_size_MHz": 61.4, "highest_NQR_line_MHz": 30.7}, "Pb": {"Vzz_1e21_V_per_m2": -17.1, "asymmetry": 0.0}, "As": {"Vzz_1e21_V_per_m2": -2.71, "asymmetry": 0.0, "Vzz_axis": "along c (towards a neighbouring O)", "isotope": "75As", "quadrupole_coupling_size_MHz": 20.4, "highest_NQR_line_MHz": 10.2}, "O1": {"Vzz_1e21_V_per_m2": 11.9, "asymmetry": 0.0, "isotope": "17O", "quadrupole_coupling_size_MHz": 7.39, "highest_NQR_line_MHz": 2.22}, "O2": {"Vzz_1e21_V_per_m2": 11.5, "asymmetry": 0.02, "isotope": "17O", "quadrupole_coupling_size_MHz": 7.1, "highest_NQR_line_MHz": 2.13}}}, "structure": {"cell": {"a": 5.744, "c": 21.023}, "sites": [["Ba", "6c", 0, 0, 0.2051], ["Pb", "3a", 0, 0, 0], ["As", "6c", 0, 0, 0.4037], ["O", "6c", 0, 0, 0.3243], ["O", "18h", 0.1608, 0.8392, 0.5687]], "relaxed_in": "r²SCAN", "starting_structure": "a calculated one, made by putting other elements into a structure from the Materials Project or the Crystallography Open Database and relaxing it with the learned potential PET-OMat"}, "ground_state": {"method": "r²SCAN", "program": "dft", "energy_above_hull_meV_per_atom": 11, "magnetic_order": "none"}, "notes_on_the_results": {"notes": ["By Löwdin's projections, As's p orbital along the axis of Vzz holds 0.67 electrons, and the two across it 0.68 each on average. These counts move charge from anions to cations, so they compare only between sites with like neighbours, and to about 0.03 electron. In our tests an imbalance of under 0.2 electron followed the gradient poorly."]}, "run_times": {"this_property": ["r²SCAN single point with electric field gradients (13 atoms, 196 k-points): 18 s on 4 vCPUs (Intel Xeon).", "r²SCAN single point (13 atoms, 196 k-points): 13 s on 4 vCPUs (Intel Xeon).", "Together these used 2.1 vCPU-minutes."]}}